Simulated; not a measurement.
{"formula": "V3Cr2Ga", "space_group": "P4/mmm", "property": "electric field gradients and quadrupole couplings", "method": {"name": "r²SCAN", "program": "dft", "known_error": "In our tests on 74 crystals, none a known magnet or with a U, 83 quadrupole couplings lay typically 10% from the measured ones, but small ones can be far off, and in four salts with nearly degenerate d orbitals Fe's Mössbauer splittings were mostly 1.6 to 3 times too large."}, "notes": ["The gradients are for atoms at rest. Vzz is the tensor's principal value of largest size. A coupling is the size of eQVzz/h, for the isotope's tabulated quadrupole moment Q (Stone, IAEA, INDC(NDS)-0833, 2021). A site's number counts its element's sites in the structure's order.", "The gradients are those of the magnetic state, whose order, uneven filling of the orbitals or slight distortion can give a site a gradient or an asymmetry that the structure's symmetry forbids. Where it makes a site's atoms differ, the largest is given. An NQR line leaves out the hyperfine field of that order, which would split it.", "The remaining notes are on the crystal's structure and ground state.", "r²SCAN puts the magnetic metals Cr, Fe and Co too low in energy beside many of their compounds, so one that has been made can seem unstable, most of all where that element is among its competing phases.", "r²SCAN can give a metal moments that are too large, or that the real one lacks, and can choose the wrong order."], "caution": "Some of these results are doubtful; see the notes after them.", "structure": {"cell": {"a": 3.037, "c": 8.658}, "sites": [["V", "1a", 0, 0, 0], ["V", "2g", 0, 0, 0.3213], ["Cr", "2h", 0.5, 0.5, 0.169], ["Ga", "1d", 0.5, 0.5, 0.5]], "relaxed_in": "r²SCAN", "starting_structure": "a calculated one from the Alexandria database"}, "values": {"sites": {"V1": {"Vzz_1e21_V_per_m2": -0.08, "asymmetry": 0.0, "isotope": "51V", "quadrupole_coupling_size_MHz": 0.097, "highest_NQR_line_MHz": 0.021}, "V2": {"Vzz_1e21_V_per_m2": -0.05, "asymmetry": 0.0, "isotope": "51V", "quadrupole_coupling_size_MHz": 0.068, "highest_NQR_line_MHz": 0.014}, "Cr": {"Vzz_1e21_V_per_m2": 1.42, "asymmetry": 0.0, "isotope": "53Cr", "quadrupole_coupling_size_MHz": 5.14, "highest_NQR_line_MHz": 2.57}, "Ga": {"Vzz_1e21_V_per_m2": -4.35, "asymmetry": 0.0, "Vzz_axis": "along c (towards a neighbouring Cr)", "isotope": "69Ga", "quadrupole_coupling_size_MHz": 18.0, "highest_NQR_line_MHz": 9.0}}}, "ground_state": {"method": "r²SCAN", "program": "dft", "energy_above_hull_meV_per_atom": 87, "magnetic_order": "antiferromagnetic"}, "notes_on_the_results": {"notes": ["By Löwdin's projections, Ga's p orbital along the axis of Vzz holds 1.01 electrons, and the two across it 0.85 each on average. These counts move charge from anions to cations, so they compare only between sites with like neighbours, and to about 0.03 electron. In our tests an imbalance of under 0.2 electron followed the gradient poorly.", "At V1, V2 and Cr, a coarser mesh of k-points may change the gradient by up to a quarter, or by 0.04 × 10²¹ V/m² where it is small."]}, "run_times": {"this_property": ["r²SCAN single point with electric field gradients, 2 runs (12 atoms, spin-polarised): 23 s (512 k-points) and 44 s (1,156 k-points) on 16 vCPUs (AMD EPYC).", "r²SCAN single point (12 atoms, 576 k-points, spin-polarised): 26 s on 16 vCPUs (AMD EPYC).", "Together these used 25 vCPU-minutes."]}}